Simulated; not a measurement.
{"formula": "Tl2Cr2GeSe6", "space_group": "C2/m", "property": "band gap", "method": {"name": "HSE06, without phonons or spin–orbit coupling, but for the values that name the coupling", "program": "dft", "known_error": "In our tests on 44 magnetic insulators of 3d metals, HSE06 missed the measured gap, mostly an edge of absorption, by 0.7 eV on average, and was usually too wide."}, "notes": ["Whether the gap is direct is judged in the zone of the magnetic cell, which is twice as large as the crystal's primitive cell and folds its bands.", "HSE06 can open a false gap in a magnetic chalcogenide, pnictide or intermetallic compound of V, Cr, Fe, Co or Ni that is really a metal, or make a real gap far too wide: in one of our tests three times the measured one.", "That is with the moments along c, and is only an estimate, since a magnet's band edges may be other states in the two methods.", "The remaining notes are on the crystal's structure and ground state.", "r²SCAN+rVV10 can choose the wrong magnetic order, or give one to a crystal that really has none."], "caution": "The crystal's structure or ground state is in some doubt; see the notes after the results.", "structure": {"cell": {"a": 6.41, "b": 11.07, "c": 7.954, "beta": 105.38}, "sites": [["Tl", "4g", 0, 0.1667, 0], ["Cr", "4h", 0, 0.332, 0.5], ["Ge", "2c", 0, 0, 0.5], ["Se", "4i", 0.2755, 0, 0.3175], ["Se", "8j", 0.2297, 0.1666, 0.6815]], "relaxed_in": "r²SCAN+rVV10", "starting_structure": "a calculated one from the Alexandria database"}, "values": {"band_gap_eV": 0.5, "gap_type": "indirect", "least_direct_gap_eV": 0.61, "band_gap_with_spin_orbit_eV": 0.44}, "ground_state": {"method": "r²SCAN+rVV10", "program": "dft", "energy_above_hull_meV_per_atom": 36, "band_gap_eV": 0.28, "band_gap_with_spin_orbit_eV": 0.22, "magnetic_order": "antiferromagnetic"}, "notes_on_the_results": {"notes": ["The gap with spin–orbit coupling is HSE06's, less the 0.06 eV that the coupling takes from the gap in r²SCAN+rVV10 on this structure.", "The coupling changes the ground state's gap by at most a third, and on average narrows its direct gaps by under a third of the least one, so the bands are taken not to be inverted by it.", "The remaining notes are on the crystal's structure and ground state.", "The ground state's band edges weren't searched for again with spin–orbit coupling, so its gap with that may be too wide.", "Calculated moments can open a gap as narrow as this crystal's in one that is really a metal, as r²SCAN's do in TaSe₂, though a real gap may also be wider."]}, "run_times": {"this_property": ["HSE06 single point with band energies, 3 runs (22 atoms, 12 k-points, spin-polarised): from 79 s (bands at 5 k-points) to 2.2 min (bands at 7 k-points) on 16 vCPUs (Intel Xeon), summing to 5.1 min.", "PBEsol+U single point, 6 runs (22 atoms, 6 k-points, spin-polarised): 15 to 23 s each on 4 vCPUs (Intel Xeon), summing to 1.8 min.", "PBEsol+U search for the lowest filling of the orbitals (22 atoms, 6 k-points, spin-polarised, light settings): 51 s on 4 vCPUs (Intel Xeon).", "Together these used 92 vCPU-minutes."]}}